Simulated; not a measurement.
{"formula": "LiInTe2", "space_group": "I-42d", "property": "band gap under pressure", "method": {"name": "r²SCAN+rVV10, from cells of slightly less and more volume with the shape and atoms relaxed, at 0 K", "program": "dft", "known_error": "In our tests of r²SCAN on nine mostly stiff crystals without moments, the gap's dE/d ln V was on average 1.0 eV from the measured one and its dE/dP 7 meV per GPa, though a soft crystal's error per GPa can be many times that."}, "notes": ["The slopes leave out spin–orbit coupling, which can change them.", "The remaining notes are on the crystal's structure and ground state.", "The gap in r²SCAN+rVV10 is typically 20 to 30% too narrow, by our tests.", "With spin–orbit coupling a gap in r²SCAN+rVV10 is usually too narrow, so it needn't be nearer the real one than the gap without."], "values": {"gap_slope_with_pressure_meV_per_GPa": 88.9, "gap_slope_with_log_volume_eV": -2.47, "least_direct_gap_slope_with_log_volume_eV": -2.47, "hydrostatic_bulk_modulus_GPa": 27.8}, "structure": {"cell": {"a": 6.441, "c": 12.598}, "sites": [["Li", "4a", 0, 0, 0], ["In", "4b", 0, 0, 0.5], ["Te", "8d", 0.2422, 0.25, 0.125]], "relaxed_in": "r²SCAN+rVV10", "starting_structure": "a calculated one from the Materials Project"}, "ground_state": {"method": "r²SCAN+rVV10", "program": "dft", "energy_above_hull_meV_per_atom": 0, "band_gap_eV": 1.93, "band_gap_with_spin_orbit_eV": 1.68, "magnetic_order": "none"}, "notes_on_the_results": {"notes": ["With 2% less and more volume (steps of 0.02 in ln V), and the shape and atoms relaxed, the pressure changes by +0.58 and −0.53 GPa, which is a bulk modulus of 27.8 GPa. Each 1% of volume changes a by 0.40% and c by 0.20%.", "The r²SCAN+rVV10 gap changes by +50 meV when squeezed and by −49 meV when stretched, so dE/d ln V is −2.47 eV and dE/dP is 88.9 meV per GPa.", "The gap stays direct, so the least direct gap has nearly the same slope."]}, "run_times": {"this_property": ["r²SCAN+rVV10 relaxation in a fixed cell, 5 runs (8 atoms, 147 k-points): from 5 s (1 step) to 19 s (3 steps) on 16 vCPUs (AMD EPYC), summing to 47 s.", "r²SCAN+rVV10 single point with band energies, 3 runs (8 atoms, 32 k-points, bands at 31 k-points): 12 to 13 s each on 4 vCPUs (AMD EPYC), summing to 38 s.", "Together these used 15 vCPU-minutes."]}}